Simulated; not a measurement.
{"formula": "SrPd7Sb2P2", "space_group": "C2/m", "property": "plasma frequency and Fermi velocity", "method": {"name": "r²SCAN", "program": "The DFT code and BoltzTraP2 26.3.1", "known_error": "In our tests on 28 metals, its plasma frequencies missed the measured ones by 13% in the median and were mostly too high, most of all in the magnets Fe and FeSn, at 1.7 and 2.6 times the measured."}, "notes": ["BoltzTraP2 interpolated the bands from 689 irreducible k-points. The sums over the Fermi surface are at 300 K, without spin–orbit coupling. The plasma frequency is Drude's, unscreened. All electrons are taken to have one mean free path λ, which isn't calculated. Correlations that make electrons heavier are left out."], "values": {"plasma_frequency_eV": 4.3, "rms_fermi_velocity_1e5_m_per_s": 5.57, "resistivity_times_mean_free_path_1e-16_ohm_m2": 15.3, "lowest_plasma_frequency_eV": 3.24, "highest_plasma_frequency_eV": 4.74, "resistivity_times_mean_free_path_along_best_axis_1e-16_ohm_m2": 12.5, "resistivity_times_mean_free_path_along_worst_axis_1e-16_ohm_m2": 26.5}, "structure": {"cell": {"a": 5.982, "b": 5.924, "c": 12.833, "beta": 93.77}, "sites": [["Sr", "2a", 0, 0, 0], ["Pd", "2b", 0, 0.5, 0], ["Pd", "4i", 0.3686, 0, 0.5906], ["Pd", "8j", 0.1304, 0.244, 0.742], ["Sb", "4i", 0.156, 0, 0.4009], ["P", "4i", 0.4007, 0, 0.826]], "relaxed_in": "r²SCAN", "starting_structure": "a calculated one from the Alexandria database"}, "ground_state": {"method": "r²SCAN", "program": "dft", "energy_above_hull_meV_per_atom": 105, "magnetic_order": "none"}, "notes_on_the_results": {"notes": ["The plasma frequency is 4.74 eV at 7° from the normal to the bc plane, 4.73 along b and 3.24 at 7° from c, with a root mean square of 4.30. On their own k-mesh, these sums have 0.43 states per eV and atom at the Fermi level.", "The resistivity times λ is 12.5 × 10⁻¹⁶ Ω m² at 6° from the normal to the bc plane, 12.8 along b and 26.5 at 6° from c, with a harmonic mean of 15.3."]}, "run_times": {"this_property": ["r²SCAN single point with band energies, 5 runs (12 atoms, 196 k-points): from 17 s (bands at 262 k-points) to 34 s (bands at 689 k-points) on 16 vCPUs (Intel Xeon), summing to 2.2 min.", "BoltzTraP2, band interpolation and Boltzmann transport, 3 runs (12 atoms, 8 bands): from 4 s (113 irreducible k-points) to 7 s (689 irreducible k-points) on 4 vCPUs (AMD EPYC), summing to 16 s.", "Together these used 36 vCPU-minutes."]}}